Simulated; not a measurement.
{"formula": "Cs2Np2PuTe6", "space_group": "C2/m", "property": "Mössbauer parameters", "of": {"nucleus": "237Np"}, "method": {"name": "r²SCAN+rVV10", "program": "dft", "known_error": "In our tests its isomer shifts missed 6 measured ones by 6 mm/s on average, of a range of 92."}, "notes": ["The parameters are for atoms at rest. They are calculated with harder PAW data than usual. Velocities are for the γ ray of 59.54 keV. The coupling is eQVzz, for the ground level's tabulated quadrupole moment Q of +3886 mb (Stone, IAEA, INDC(NDS)-0833, 2021).", "The isomer shift is against NpAl₂, from the density at the nucleus by a straight line that is fitted to the measured shifts of 6 sites. So few sites, of which only one is in a metal, make the known error itself unsure. The one of Np(VI) was missed by 16 mm/s when it was left out of the fit. We haven't compared this nucleus's calculated couplings with measured ones.", "Spin–orbit coupling is left out, which can move the gradients at and beside Np, Pu and Te. In our tests it moved some heavy elements' by next to nothing, and Bi's in Bi₂Se₃ by over half.", "The gradients are those of the magnetic state, whose order, uneven filling of the orbitals or slight distortion can give a site a gradient or an asymmetry that the structure's symmetry forbids.", "The remaining notes are on the crystal's structure and ground state.", "A partly filled 5f shell has several states in r²SCAN, and a calculation can end in one that is up to 0.1 eV per atom above the lowest, with another gap and another ranking of the magnetic orders. In our tests, r²SCAN's volumes for metals with moments on uranium, plutonium or americium ran from 6% too small to 15% too large.", "The ground state's moments on neptunium and plutonium are the spins alone, without the orbital moments that spin–orbit coupling brings. The real moments on neptunium and plutonium, and their order, may be quite different, and in many such metals they vanish.", "DFT can miss strong correlation in the 5f bands of neptunium and plutonium, so the real states at the Fermi level may be quite different.", "r²SCAN+rVV10 can give a metal moments that are too large, or that the real one lacks, and can choose the wrong order."], "caution": "The crystal's structure or ground state is in some doubt; see the notes after the results.", "values": {"sites": {"Np": {"isomer_shift_mm_per_s": 18, "quadrupole_coupling_mm_per_s": null}}}, "structure": {"cell": {"a": 7.748, "b": 13.432, "c": 9.445, "beta": 106.17}, "sites": [["Cs", "4g", 0, 0.1672, 0], ["Np", "4h", 0, 0.3326, 0.5], ["Pu", "2c", 0, 0, 0.5], ["Te", "4i", 0.2662, 0, 0.3082], ["Te", "8j", 0.2316, 0.1636, 0.6933]], "relaxed_in": "r²SCAN+rVV10", "starting_structure": "a calculated one from the Alexandria database"}, "ground_state": {"method": "r²SCAN+rVV10", "program": "dft", "energy_above_hull_meV_per_atom": 14, "magnetic_order": "ferromagnetic"}, "notes_on_the_results": {"notes": ["At Np the calculation gives a quadrupole coupling eQVzz of +8.49 mm/s, from Vzz = +4.34 at 55° to its shortest bond (to Te) and η = 0.09, with Vzz in 10²¹ V/m².", "No quadrupole coupling is given as a value, since the f shell may be partly filled, and this calculation can't be relied on for which of its orbitals are filled.", "No hyperfine field is given, since at Np it usually comes mostly from the 5f electrons' orbital moment, which needs spin–orbit coupling.", "The remaining notes are on the crystal's structure and ground state.", "The ground state's bands, in r²SCAN+rVV10, touch or overlap only slightly, and that functional can close a real gap.", "Spin–orbit coupling takes the ground state's density of states at the Fermi level from 0.10 to 0.33 per eV per atom."]}, "run_times": {"this_property": ["r²SCAN+rVV10 single point with electric field gradients (11 atoms, 450 k-points, spin-polarised, 800 eV cutoff): 30 min on 32 vCPUs (Intel Xeon).", "r²SCAN+rVV10 single point with electric field gradients (11 atoms, 245 k-points, spin-polarised, 800 eV cutoff): 22 min on 16 vCPUs (Intel Xeon).", "Together these used 22 vCPU-hours."]}}